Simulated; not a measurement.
{"formula": "HfMnP", "space_group": "Pnma", "property": "orbital make-up of the electronic states", "method": {"name": "r²SCAN, with Löwdin's projections of the states", "program": "our DFT code", "known_error": "In our tests on 61 crystals, our DFT code and VASP agreed within 0.05 eV on a centre and 1 point on a share nine times in ten, but another choice of orbitals often changes a share by 10 to 60% of itself, and typically moves a centre by 0.1 eV, or by 0.3 for an early metal's d and 0.7 for a metal's p."}, "notes": ["Our DFT code projects the states on free atoms' orbitals, made orthogonal by Löwdin's method, and our own script averages over energy, so counts and shares are approximate.", "A shell's centre is the mean energy of the middle 80% of its filled states, over all its element's atoms, and its marks are the means around their 10% and 90% points. Its count includes its share of the bonds, so a formally empty shell has one too.", "Energies are from the Fermi level, and states are counted down to −12 eV, or −17 for Hf 5d and P 3p. A shell may have gaps between its marks, so its centre is a mean and needn't be a level. Weight in a distant band can pull a mark far out, and the centre too.", "Densities of states are of both spins, and are converged to about 5%, except beside narrow peaks and in dips. Those at the Fermi level are averaged over about 0.1 eV, so beside a steep edge they take in its tail.", "The rest of the states lies in shells that aren't named, such as most elements' outer s, or in no orbital, as between the atoms. Most metals' empty p shells aren't projected on, so their neighbours' counts and shares take in part of that weight.", "These states are calculated without spin–orbit coupling, which would split Hf 5d.", "The remaining notes are on the crystal's structure and ground state.", "r²SCAN can give a metal moments that are too large, or that the real one lacks, and can choose the wrong order."], "caution": "The crystal's structure or ground state is in some doubt; see the notes after the results.", "values": {"filled_shells": {"Hf 5d": {"electrons_per_atom": 3.3, "centre_eV": -3.25, "lower_mark_eV": null, "upper_mark_eV": -0.8}, "Mn 3d": {"electrons_per_atom": 5.9, "centre_eV": -2.3, "lower_mark_eV": -4.9, "upper_mark_eV": -0.8}, "P 3p": {"electrons_per_atom": 3.7, "centre_eV": -5.19, "lower_mark_eV": -7.0, "upper_mark_eV": -2.9}}, "states_at_the_fermi_level_per_eV_per_atom": 0.21, "mean_states_per_eV_per_atom_in_ranges_from_the_fermi_level": {"−1.5 to 0 eV": 0.63, "−0.3 to 0 eV": 0.24, "0 to 0.3 eV": 0.25, "0 to 1.5 eV": 0.6}, "shares_at_the_fermi_level_percent": {"Mn 3d": 50, "Hf 5d": 37, "P 3p": 5, "the rest": 8}, "states_at_the_fermi_level_per_eV_per_atom_of_its_element": {"Hf 5d": 0.23, "Mn 3d": 0.32, "P 3p": 0.034}}, "structure": {"cell": {"a": 6.377, "b": 3.584, "c": 7.513}, "sites": [["Hf", "4c", 0.0349, 0.25, 0.1748], ["Mn", "4c", 0.135, 0.25, 0.56], ["P", "4c", 0.2633, 0.25, 0.8703]], "relaxed_in": "r²SCAN", "starting_structure": "a calculated one from the Materials Project"}, "ground_state": {"method": "r²SCAN", "program": "our DFT code", "energy_above_hull_meV_per_atom": 0, "magnetic_order": "ferromagnetic"}, "notes_on_the_results": {"notes": ["Part of Hf 5d lies far down, among the s bands, which pull its lower mark down to −8.7 eV, so that isn't given as a value.", "Within 1.5 eV of the Fermi level the density of states, per eV and atom and averaged over about 0.1 eV, is highest (1.02) at −1.40 eV. Within 1.5 eV of the Fermi level it is lowest (0.19) at +0.05 eV.", "The remaining notes are on the crystal's structure and ground state.", "Learned potentials relaxed some other structures of this formula and put them higher, and DFT didn't calculate them, so one may still be lower."]}, "run_times": {"this_property": ["Our DFT code, r²SCAN single point with density of states (12 atoms, 300 k-points, 1,782-point k-mesh for the density of states, spin-polarised): 1.8 min on 16 vCPUs (AMD EPYC)."]}}